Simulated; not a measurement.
{"formula": "Cs2MgSn3Se8", "space_group": "P2_12_12_1", "property": "relaxed structure and ground state", "method": {"name": "PBE0", "program": "dft", "in_general": "The crystal is relaxed with density functional theory in a plane-wave PAW code, using PBE0, a hybrid functional with a quarter of exact exchange, with spin. DFT starts from a learned potential's guess (PET-MAD or PET-OMat) where that lies near the starting structure, and from the starting structure too where the guess goes far. A few collinear magnetic orders are tried wherever a moment survives, and the relaxation keeps the starting symmetry unless such an order lowers it. All this is at 0 K, for perfectly ordered crystals, without zero-point energy, spin–orbit coupling, a Hubbard U or long-range dispersion forces. Here r²SCAN relaxes each crystal first and searches its magnetic orders. PBE0 then relaxes it again on a coarser k-mesh, and its energy is corrected to the usual mesh by the change that r²SCAN shows between the two. In HSE06, where we tested it, that leaves an error of about 2 meV per atom in an insulator, and up to 20 in a metal. Where both functionals give a crystal no moments and a gap of over 0.15 eV, and r²SCAN shows that the coarser mesh displaces its structure, that is corrected in the same way.", "caveats": ["PBE0 is meant for wide gaps. In our tests, those that it put under 5 eV were 0.5 eV too wide on average, though ZnO's and AgCl's were a little too narrow."]}, "values": {"volume_Å3_per_atom": 36.8, "density_g_per_cm3": 4.12, "formation_energy_eV_per_atom": -0.867, "band_gap_eV": 3.16, "least_direct_gap_eV": 3.16, "magnetic_order": "none"}, "structure": {"cell": {"a": 8.002, "b": 13.734, "c": 18.75}, "sites": [["Cs", "4a", 0.2167, 0.1965, 0.1603], ["Cs", "4a", 0.2326, 0.8592, 0.0539], ["Mg", "4a", 0.021, 1.0019, 0.3469], ["Sn", "4a", 0.0117, 0.4797, 0.6457], ["Sn", "4a", 0.2168, 0.4416, 0.9832], ["Sn", "4a", 0.2475, 0.4541, 0.3173], ["Se", "4a", 0.0039, 0.0925, 0.9643], ["Se", "4a", -0.0003, 0.105, 0.752], ["Se", "4a", 0.028, 0.904, 0.2292], ["Se", "4a", 0.0297, 0.8801, 0.4517], ["Se", "4a", 0.2292, 0.6196, 0.1515], ["Se", "4a", 0.2117, 0.6201, 0.9427], ["Se", "4a", 0.2393, 0.8722, 0.8533], ["Se", "4a", 0.2733, 0.6316, 0.3571]], "relaxed_in": "PBE0", "starting_structure": "a measured one from the Crystallography Open Database", "before_relaxation": {"space_group": "P2_12_12_1", "cell": {"a": 7.905, "b": 12.766, "c": 18.474}, "sites": [["Cs", "4a", 0.2457, 0.1827, 0.1551], ["Cs", "4a", 0.2492, 0.8699, 0.0535], ["Mg", "4a", 0.0204, 0.9972, 0.3473], ["Sn", "4a", 0.0065, 0.482, 0.6519], ["Sn", "4a", 0.2327, 0.4298, 0.9848], ["Sn", "4a", 0.2371, 0.4483, 0.3198], ["Se", "4a", 0.0085, 0.1151, 0.9523], ["Se", "4a", 0.0126, 0.1069, 0.7389], ["Se", "4a", 0.027, 0.8819, 0.2333], ["Se", "4a", 0.0344, 0.8746, 0.458], ["Se", "4a", 0.2313, 0.6232, 0.1569], ["Se", "4a", 0.2395, 0.6228, 0.9497], ["Se", "4a", 0.2435, 0.8651, 0.8513], ["Se", "4a", 0.2442, 0.6418, 0.3559]]}}, "measured": ["Measured at an unlisted temperature: a = 7.905 Å, b = 12.766 Å and c = 18.474 Å (Morris et al., Chemistry of Materials, 2013; COD 4001811). The relaxed volume is 10.5% larger. In the measured cell, the relaxed fractional coordinates put the farthest atom 0.37 Å from its measured place. One Cs atom's nearest Cs in the measured crystal lies at 4.41 Å, and in the relaxed one those two lie 5.05 Å apart. Either the calculation or the measurement may be at fault, since published coordinates are often much less sure than the cell."], "notes_on_the_results": {"notes": ["Relaxed Cs₂MgSn₃Se₈: space group P2_12_12_1, 56 atoms in the primitive cell, 36.80 Å³ per atom, 4.12 g/cm³", "Neighbours: Cs1 has 10 Se at 3.76 to 4.53 Å [2 more Se at 5.03 to 5.13 Å]. Cs2 has 9 Se at 3.72 to 4.48 Å [2 more Se at 5.36 to 5.44 Å]. Mg has 4 Se (1 at 2.57, 2 at 2.58 and 1 at 2.59 Å) [MgSe₄ tetrahedron, angles 99 to 115°]. Sn1, Sn2 and Sn3 have 4 Se at 2.47 to 2.58 Å [SnSe₄ tetrahedron, angles 96 to 118°]. Se1 and Se6 have 2 Sn at 2.54 to 2.58 Å (84 to 99° apart) and 3 Cs at 3.85 to 4.37 Å. Se2 and Se8 have 2 Sn at 2.53 to 2.58 Å (84 to 98° apart) and 2 Cs at 3.91 to 4.32 Å. Se3 has 1 Sn at 2.47 Å, 1 Mg at 2.59 Å and 3 Cs (1 at 3.72, 1 at 4.03 and 1 at 4.48 Å). Se4 has 1 Sn at 2.47 Å, 1 Mg at 2.58 Å and 3 Cs (1 at 3.83, 1 at 4.48 and 1 at 4.53 Å). Se5 has 1 Sn at 2.48 Å, 1 Mg at 2.57 Å and 1 Cs at 3.76 Å. Se7 has 1 Sn at 2.49 Å, 1 Mg at 2.58 Å and 2 Cs at 3.76 and 3.77 Å. The shortest Sn–Sn distance is 3.44 Å and Mg–Sn 3.80 Å.", "Formation energy: −0.867 eV per atom, from bcc Cs (space group Im-3m), hcp Mg (space group P6_3/mmc), grey Sn (space group Fd-3m) and trigonal Se (space group P3_121).", "Magnetism: no moments.", "r²SCAN had relaxed the crystal to 35.20 Å³ per atom.", "Band gap (PBE0): 3.16 eV, direct, at Γ. On this structure r²SCAN's gap is 1.95 eV, and direct. PBE0 is meant for wide gaps. In our tests, those that it put under 5 eV were 0.5 eV too wide on average, though ZnO's and AgCl's were a little too narrow."]}, "run_times": {"this_calculation": ["The learned potential PET-MAD, first guess at the structure, which DFT may not use (56 atoms): 27 s on 4 vCPUs (AMD EPYC).", "r²SCAN single point, 3 runs (56 atoms): from 52 s (6 k-points, spin-polarised) to 5.2 min (24 k-points) on 16 vCPUs, summing to 7.0 min.", "r²SCAN single point, 2 runs (56 atoms, 2 k-points): 34 to 35 s each on 4 vCPUs (Intel Xeon).", "r²SCAN relaxation, 5 runs (56 atoms): from 27 s (2 k-points, 8 steps) to 3.2 min (24 k-points, 9 steps) on 16 vCPUs, summing to 7.9 min.", "PBE0 relaxation (56 atoms, 2 k-points, 15 steps): 7.6 min on 32 vCPUs (Intel Xeon).", "PBE0 single point (56 atoms, 2 k-points): 73 s on 32 vCPUs (Intel Xeon).", "r²SCAN single point with band energies, 2 runs (56 atoms, 6 k-points): 42 s (bands at 8 k-points) and 15 min (bands at 68 k-points) on 16 vCPUs.", "PBE0 single point with band energies (56 atoms, 4 k-points, bands at 1 k-point): 13 min on 32 vCPUs (Intel Xeon).", "Together these used 20 vCPU-hours."]}}